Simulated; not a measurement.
{"formula": "GeSe", "space_group": "Pnma", "property": "vacancy", "of": {"defect": "Ge vacancy", "charge": 0}, "method": {"name": "r²SCAN+rVV10 supercell, relaxed in a fixed cell", "program": "dft", "known_error": "In 25 pure metals the vacancy's energy was 0.3 eV from the measured one on average and up to 1.1 eV off, and five vacancies other than O's in compounds with a gap were 0.2 to 1.1 eV too low; no alloy or metallic compound was checked, and of magnetic compounds only two oxides, whose O vacancies were 0.3 and 0.9 eV too high."}, "notes": ["It is in a supercell of 64 atoms that repeats every 11.8 Å.", "This functional tends to spread holes that may really be localised, with a distortion and a deep level, and no starting structure was made to localise a single one.", "Only the neutral defect was calculated, though in a crystal with a gap a charged one may cost less.", "The remaining notes are on the crystal's structure and ground state.", "A real form can lie above another if it is made at high pressure or temperature. DFT can also misrank two forms, as r²SCAN puts rutile above anatase, and hcp Co above bcc."], "caution": "Some of these results are doubtful; see the notes after them.", "structure": {"cell": {"a": 10.957, "b": 3.798, "c": 4.547}, "sites": [["Ge", "4c", 0.1242, 0.25, 0.1164], ["Se", "4c", 0.3518, 0.25, 0.9896]], "relaxed_in": "r²SCAN+rVV10", "starting_structure": "a measured one from the Crystallography Open Database"}, "values": {"formation_energy_with_its_atom_put_in_its_element_eV": 1.35, "the_same_with_no_atom_moved_eV": 1.66, "element_as": "Ge (space group Fd-3m)", "change_of_net_moment_muB": 0.0}, "ground_state": {"method": "r²SCAN+rVV10", "program": "dft", "energy_above_hull_meV_per_atom": 29, "magnetic_order": "none"}, "notes_on_the_results": {"notes": ["The energy with no atom moved is rough, since it adds the gain by relaxing as found on the relaxation's coarser k-points.", "Relaxing moves the nearest atoms: 3 Se by 0.05 to 0.21 Å inwards.", "The crystal's gap in r²SCAN+rVV10 is 1.03 eV, and the vacancy leaves 2.0 holes in the valence band or near it. Electrons or holes crowd the band of so small a cell, and an estimate of that, 0.05 eV, has been taken off the energy.", "The final run's finer k-points raised the vacancy's energy by 0.09 eV, which is included. A learned potential (PET-OMat) gave DFT its first guess, and found no other low minimum by pushing the atoms around this vacancy. Two further starting structures for DFT had a new bond between two of the vacancy's anions. Those gave no clearly lower form.", "The crystal lies above a mixture that has elemental Ge, so Ge's chemical potential in it may be above the element's, which would raise the energy by as much.", "The remaining notes are on the crystal's structure and ground state.", "The crystal lies 29 meV per atom above another structure of this formula, one from Alexandria in space group R-3m.", "At its size, the gap in r²SCAN+rVV10 is typically 20 to 40% too narrow, by our tests, and can be under half the real one."]}, "run_times": {"this_property": ["The learned potential PET-OMat, relaxations of a supercell with a vacancy (63 atoms, 1 defect position): 26 s on 16 vCPUs (Intel Xeon).", "r²SCAN+rVV10 relaxation in a fixed cell, 4 runs (4 k-points): from 45 s (63 atoms, 5 steps) to 72 s (63 atoms, 8 steps) on 16 vCPUs (AMD EPYC), summing to 3.9 min.", "r²SCAN+rVV10 single point, 7 runs (63 atoms): from 44 s (4 k-points, spin-polarised) to 69 s (16 k-points) on 16 vCPUs (AMD EPYC), summing to 6.3 min.", "r²SCAN+rVV10 single point, 3 runs: from 7 s (8 atoms, 128 k-points) to 89 s (63 atoms, 4 k-points) on 4 vCPUs, summing to 1.8 min.", "Together these used 3.0 vCPU-hours.", "Its runs, timed or not, include those on the perfect crystal, but not any shared ones behind its element's energy."]}}